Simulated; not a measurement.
{"formula": "C18H26CuN4O4", "space_group": "P-1", "property": "effective masses", "method": {"name": "r²SCAN+rVV10 without spin–orbit coupling or phonons, as the bare bands' conductivity masses, averaged over each edge's carriers at 300 K", "program": "The DFT code and BoltzTraP2 26.3.1"}, "notes": ["A carrier's mass is the harmonic mean over directions.", "The distance to the next band is the least at one k-point, among the states within 0.1 eV of the edge.", "A density-of-states mass is that of one band with both spins which would hold as many carriers.", "The moments are held in their order, which a real crystal may have lost at 300 K. Another order, even of nearly the same energy, can halve or double a heavy mass.", "Values are capped at 50 mₑ. A heavier mass is only rough, and the interpolation's noise can make it far too light.", "Coordinates of k are in the reciprocal axes of the conventional cell.", "The remaining notes are on the crystal's structure and ground state.", "r²SCAN binds monovalent Cu in oxides too weakly against divalent Cu and the metal, by about 0.1 eV for each Cu atom in our test against measurement. So it makes Cu₂O unstable against CuO and Cu, though the real one is stable.", "Without a U, the gap in r²SCAN+rVV10 of a compound with moments on an open d shell can be several times too narrow.", "r²SCAN+rVV10 can choose the wrong magnetic order, or give one to a crystal that really has none."], "caution": "Some of these results are doubtful; see the notes after them.", "structure": {"cell": {"a": 7.896, "b": 7.425, "c": 7.912, "alpha": 93.67, "beta": 99.73, "gamma": 92.12}, "sites": [["N", "2i", 0.1714, 0.8474, 0.9085], ["N", "2i", 0.4648, 0.4728, 0.275], ["H", "2i", -0.0255, 0.6195, 0.4092], ["H", "2i", 0.044, 0.6093, 0.9429], ["H", "2i", 0.0522, 0.1703, 0.4832], ["H", "2i", 0.1553, 0.7452, 0.5371], ["H", "2i", 0.2465, 0.4103, 0.8402], ["H", "2i", 0.2293, 0.335, 0.1649], ["H", "2i", 0.2227, 0.4934, 0.3416], ["H", "2i", 0.3116, 0.2806, 0.3752], ["H", "2i", 0.3233, 0.0667, 0.8693], ["H", "2i", 0.3817, 0.2874, 0.6644], ["H", "2i", 0.406, 0.7242, 0.376], ["H", "2i", 0.4511, 0.1073, 0.2307], ["H", "2i", 0.4444, 0.7248, 0.1623], ["Cu", "1a", 0, 0, 0], ["C", "2i", 0.0348, 0.7534, 0.4484], ["C", "2i", 0.0627, 0.8549, 0.2957], ["C", "2i", 0.1557, 0.6659, 0.8993], ["C", "2i", 0.2721, 0.5545, 0.8414], ["C", "2i", 0.2986, 0.3909, 0.2903], ["C", "2i", 0.3126, 0.9207, 0.8603], ["C", "2i", 0.4194, 0.6304, 0.7879], ["C", "2i", 0.4384, 0.8216, 0.8031], ["C", "2i", 0.5153, 0.3314, 0.7132], ["O", "2i", 0.045, 0.1855, 0.8447], ["O", "2i", 0.179, 0.9747, 0.3087]], "relaxed_in": "r²SCAN+rVV10", "starting_structure": "a measured one from the Crystallography Open Database"}, "values": {"electron_mass_mₑ": 47, "electron_masses_by_direction_mₑ": {"along b": 18, "at 4° from a": "over 50", "at 4° from the normal to the ab plane": "over 50"}, "electron_density_of_states_mass_mₑ": 9.7, "effective_density_of_conduction_states_at_300_K_per_cm3": 7.6e+20, "conduction_bottom_at": "zone-boundary point k = (0, 0.5, 0)", "distance_to_the_next_conduction_band_of_its_spin_eV": 1.41, "distance_to_the_conduction_bottom_of_the_other_spin_eV": 1.42, "hole_mass_mₑ": 25, "hole_masses_by_direction_mₑ": {"at 2° from b": 9.9, "at 4° from a": "over 50", "normal to the ab plane": "over 50"}, "hole_density_of_states_mass_mₑ": 9.0, "effective_density_of_valence_states_at_300_K_per_cm3": 6.8e+20, "valence_top_at": "zone-boundary point k = (0.5, 0, −0.5)", "distance_to_the_next_valence_band_of_its_spin_eV": 0.28, "distance_to_the_valence_top_of_the_other_spin_eV": 0.32}, "ground_state": {"method": "r²SCAN+rVV10", "program": "dft", "energy_above_hull_meV_per_atom": 159, "magnetic_order": "ferromagnetic", "kind_of_order_is_decided_in_this_method": false}, "notes_on_the_results": {"notes": ["Electrons, whose edge lies at the zone-boundary point k = (0, 0.5, 0): 18.2 mₑ along b, 130 at 4° from a and 690 at 4° from the normal to the ab plane, with a harmonic mean of 46.8. Their density-of-states mass, that of one band with both spins which would hold as many carriers as all their valleys do, is 9.69 mₑ. At the edge's own wavevector, the next band of its spin lies 1.53 eV higher. Among the states within 0.1 eV of the edge, that vertical distance falls to about 1.41 eV. The other spin's edge lies about 1.42 eV higher.", "Holes, whose edge lies at the zone-boundary point k = (0.5, 0, −0.5): 9.93 mₑ at 2° from b, 52 at 4° from a and 450 normal to the ab plane, with a harmonic mean of 24.5. Their density-of-states mass, that of one band with both spins which would hold as many carriers as all their valleys do, is 9.00 mₑ. At the edge's own wavevector, the next band of its spin lies 0.54 eV lower. Among the states within 0.1 eV of the edge, that vertical distance falls to about 0.28 eV. The other spin's edge lies about 0.32 eV lower.", "HSE06 puts the valence top at zone-boundary point k = (0, 0.5, 0), so the holes' masses may differ from these.", "The gap of these bands, 1.81 eV, is well under HSE06's, 3.72, but HSE06 can overstate the gaps of such compounds, so either may be the nearer.", "The remaining notes are on the crystal's structure and ground state.", "Its volume ends 7% smaller than in the measured structure from which it began. The calculation leaves out thermal and zero-point expansion.", "The magnetic order is undecided, since the lowest states are too close to rank with confidence. The spins lie 7.4 Å or more apart and hardly couple, so they would be paramagnetic at all but the lowest temperatures.", "The gap depends on the order: in r²SCAN+rVV10 and on the same k-points, another state, with opposed spins and no net moment, has a gap that is 0.06 eV wider."], "on_the_method": {"known_error": "We have no test on magnets or on crystals of molecules or on bands as narrow as its electrons' and holes', whose masses depend strongly on the functional, and whose real carriers often hop as small polarons."}}, "run_times": {"this_property": ["r²SCAN+rVV10 single point with band energies, 5 runs (53 atoms, 90 k-points, spin-polarised): from 30 s (bands at 1 k-point) to 95 s (bands at 320 k-points) on 16 vCPUs, summing to 5.1 min.", "BoltzTraP2, band interpolation and Boltzmann transport (53 atoms, 5 bands, 94 irreducible k-points): 3 s on 4 vCPUs (AMD EPYC).", "Together these used 82 vCPU-minutes."]}}